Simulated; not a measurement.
{"formula": "CaPt3O6", "space_group": "Cmmm", "property": "point defect", "of": {"defect": "N on O's site", "site": ["O", "8p", 0.2059, 0.3699, 0]}, "method": {"name": "r²SCAN supercell at one k-point, searched from several starting structures in PBEsol, corrected for its size, and set against HSE06's band edges", "program": "VASP 6.6.1, with our DFT code for the band edges and the permittivity, our DFT code for the search for higher spins, and pydefect 0.10.1 for the correction", "known_error": "Twenty-four acceptors' levels were 0.26 eV from measured ones on average, and mostly too deep; formation energies were 0.5 eV off for Schottky and Frenkel pairs, nearly all in halides, and a like calculation of neutral oxygen vacancies was 0.8 eV off."}, "notes": ["N₂ and O₂ are taken as no richer than at 1000 K and 1 bar, and all else is at 0 K.", "Only the nearest neighbours are listed, so longer bonds may be left out."], "caution": "Some of these results are doubtful; see the notes after them.", "structure": {"cell": {"a": 7.228, "b": 10.181, "c": 3.228}, "sites": [["Ca", "2a", 0, 0, 0], ["Pt", "2b", 0.5, 0, 0], ["Pt", "4f", 0.25, 0.25, 0.5], ["O", "4j", 0, 0.1625, 0.5], ["O", "8p", 0.2059, 0.3699, 0]], "relaxed_in": "r²SCAN", "starting_structure": "a calculated one, made by putting other elements into a structure from the Materials Project or the Crystallography Open Database and relaxing it with the learned potential PET-OMat"}, "values": {"host_band_gap_eV": 1.11, "stable_charges": null, "transition_levels": [{"charges": "0/-1", "above_valence_band_eV": null, "below_conduction_band_eV": null}], "formation_energy_with_fermi_level_at_valence_band_top_eV": {"0": 2.22, "-1": 2.82}, "formation_energy_with_fermi_level_in_mid_gap_eV": null, "growth_for_these_energies": {"favours_the_defect": "most", "chemical_potentials_from_elements_at_0_K_eV": {"N": -1.03, "O": -1.15}, "in_equilibrium_with": ["N₂ gas at 1000 K and 1 bar", "elemental Pt", "solid CaPtO₃ from the Materials Project"]}, "unpaired_electrons": {"0": 1, "-1": 0}, "capture_of_a_carrier": {"charge_before": -1, "captures": "hole", "zero_phonon_line_eV": 0.6, "relaxation_energy_eV": 0.38, "mean_phonon_energy_meV": 59, "huang_rhys_factor": 6.5, "classical_barrier_to_nonradiative_capture_eV": 0.03, "emission_peak_if_radiative_eV": null, "emission_width_at_300_K_eV": null}}, "ground_state": {"method": "r²SCAN", "program": "our DFT code", "energy_above_hull_meV_per_atom": 0, "magnetic_order": "none"}, "notes_on_the_results": {"notes": ["Charges from +1 to −1 were calculated, in a supercell of 80 atoms whose images lie 9.7 Å apart. There, at one mean-value k-point, away from Γ, VASP relaxed ten defect structures with PBEsol, and then, with r²SCAN, the best at each charge that the defect held. A relaxation stops, often at its first step in the second functional, once it is predicted to gain under 4 meV more in the first or 8 meV in the second, and that gain is counted. One that runs out of steps may have up to 50 meV left. The size correction (after Kumagai and Oba) uses a static permittivity of 11.8 to 18.0 by axis, from our DFT code's perturbation theory with r²SCAN. That functional gives this crystal a direct gap of only 0.31 eV, so the permittivity is a rough one, from a coarse k-mesh that avoids the points of high symmetry. Of two sites it is on the one that is lowest at a charge of −1, by 1.53 eV in PBEsol. Its other charges were started only there, and on another site its levels may differ.", "Aligned by the mean electrostatic potential, HSE06's valence-band top lies 0.46 eV below r²SCAN's, and its conduction-band bottom 0.39 eV above r²SCAN's, whose gap is 0.26 eV with the supercell's settings. These values leave out spin–orbit coupling, which narrows the ground state's gap by 0.04 eV. Unless it is said below, a deep level stays put while those edges move, so its depth changes by that edge's shift.", "It isn't known whether the defect can turn positive.", "At a charge of −1, it has 3 Pt at 1.93 to 2.03 Å, where O had 3 Pt at 1.99 to 2.05 Å. At a charge of 0, with one unpaired electron and 70% of the atoms' spin on one N and one Pt, it has 3 Pt at 1.90 to 1.98 Å, where O had 3 Pt at 1.99 to 2.05 Å.", "Where a closed shell's last filled and first empty orbitals lay close in energy and were at least partly localised, our DFT code relaxed it in r²SCAN both without spin and as a triplet. For the charge of +1, where they lay 0.20 eV apart, the triplet puts a hole into the valence band, and so isn't counted as a state of the defect; its total energy is 0.08 eV higher than the closed shell's. With the true, wider gap the defect might hold such a triplet, so the spin at +1 is unsure in r²SCAN. No state with opposed spins and no net moment was sought.", "At a charge of −1 the defect can capture a hole from the valence-band top, which frees 0.60 eV. The atoms then move, by 1.1 amu^½ Å in mass-weighted distance, and give 0.38 eV to phonons, so the emission peaks at 0.22 eV. Of that relaxation, 0.05 eV is the correction for the cell's size, mostly for the ions' polarisation beyond it. The motion and its forces are only those within the cell. By the forces that set off that motion, the phonons' mean energy is 59 meV, and so the Huang–Rhys factor is 6.5. That makes the band 0.35 eV wide at half its height in the cold, and 0.39 eV at 300 K. The two states' parabolas cross 0.03 eV up, which is the classical barrier to capture without light. Any error in HSE06's gap passes into these energies. Stiff modes rule the phonons' mean energy, so the Huang–Rhys factor is a lower bound. By these energies so much of what the capture frees goes to phonons that it would hardly give light, so its peak and width are only for information. In our tests in GaN, this method's emission peaks were 0.15 to 0.9 eV too low.", "This method gives each carrier all of its band edge's move from r²SCAN to HSE06, or none of it, though a carrier may really take a part. Carriers that several atoms near the defect share are given none, which may leave the calculated state too low at a charge of +1. So the energy at a charge of +1 turns on that, and isn't settled.", "With two or more holes, this defect may have a lower structure than the search found, since the atoms around it can then bond or move in more ways than were tried. So the values that this is likeliest to change aren't given, and the others are for the structures that were found.", "The remaining notes are on the crystal's structure and ground state.", "In r²SCAN, a gap as narrow as this crystal's is often half the real one, or less."]}, "run_times": {"this_property": ["Our DFT code, r²SCAN single point (10 atoms, 105 k-points): 3 s on 4 vCPUs (Intel Xeon 6975P-C).", "Our DFT code, HSE06 single point with band energies (10 atoms, 150 k-points, bands at 4 k-points): 66 s on 16 vCPUs (AMD EPYC).", "Our DFT code, r²SCAN single point with band energies (10 atoms, 150 k-points, bands at 4 k-points): 8 s on 4 vCPUs (AMD EPYC).", "Our DFT code, r²SCAN DFPT permittivity and Born charges with their ground state (10 atoms, 105 k-points): 1.8 min on 16 vCPUs (AMD EPYC).", "Our DFT code, r²SCAN DFPT Γ-point phonons with their ground state (10 atoms, 105 k-points): 8.4 min on 16 vCPUs (AMD EPYC).", "pydefect, finite-size charge corrections, 11 runs: 2 to 5 s each on 4 vCPUs, summing to 29 s.", "Our DFT code, r²SCAN relaxation of a supercell's atoms, to compare its spins, 2 runs (80 atoms, 1 k-point): 2.3 min (3 steps) and 8.3 min (spin-polarised, 6 steps) on 4 vCPUs (Intel Xeon).", "Its runs, timed or not, include those on the perfect crystal, and any on an element, but not those behind its hull of competing phases."]}}